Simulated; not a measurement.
{"formula": "SrCrOsO6", "space_group": "P312", "property": "band gap", "method": {"name": "HSE06, without phonons or spin–orbit coupling", "program": "dft", "known_error": "In our tests on 44 magnetic insulators of 3d metals, HSE06 missed the measured gap, mostly an edge of absorption, by 0.7 eV on average, and was usually too wide."}, "notes": ["Whether the gap is direct is judged in the zone of the magnetic cell, which is twice as large as the crystal's primitive cell and folds its bands.", "HSE06 with spin–orbit coupling isn't set up here for magnets.", "Spin–orbit coupling, which is left out, may change this gap.", "The remaining notes are on the crystal's structure and ground state.", "The ground state's two gaps alone don't show whether spin–orbit coupling has inverted the bands.", "The magnetic orders were compared without spin–orbit coupling, which is strong on Os, and can change which is lowest.", "r²SCAN can choose the wrong magnetic order, or give one to a crystal that really has none."], "caution": "Some of these results are doubtful; see the notes after them.", "structure": {"cell": {"a": 5.126, "c": 5.294}, "sites": [["Sr", "1a", 0, 0, 0], ["Cr", "1d", "1/3", "2/3", 0.5], ["Os", "1f", "2/3", "1/3", 0.5], ["O", "6l", 0.3899, 0.0038, 0.701]], "relaxed_in": "r²SCAN", "starting_structure": "a calculated one from the Open Quantum Materials Database"}, "values": {"band_gap_eV": 1.04, "gap_type": "indirect", "least_direct_gap_eV": 1.27, "band_gap_with_spin_orbit_eV": null}, "ground_state": {"method": "r²SCAN", "program": "dft", "energy_above_hull_meV_per_atom": 66, "band_gap_eV": 0.21, "band_gap_with_spin_orbit_eV": 0.09, "magnetic_order": "antiferromagnetic"}, "notes_on_the_results": {"notes": ["HSE06 can hold up moments and open a false gap in a compound of a 4d or 5d metal that is really a metal, as many ruthenates and molybdates are."]}, "run_times": {"this_property": ["HSE06 single point with band energies (18 atoms, 32 k-points, bands at 5 k-points, spin-polarised): 2.4 min on 16 vCPUs (Intel Xeon)."]}}